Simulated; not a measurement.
{"formula": "RuIr2Zn", "space_group": "P4/mmm", "property": "optical response and colour of a metal", "method": {"name": "r²SCAN", "program": "dft", "known_error": "In our tests on 21 metals, its reflectance near 633 nm missed the measured one by 4 percentage points in the median, but by 19 to 28 in copper, TiN and AuAl₂, and in an earlier test by 38 in VN."}, "notes": ["The spectrum is that of independent particles, without local fields or spin–orbit coupling. The free electrons' damping isn't calculated, but taken as 0.1 eV. The transitions between bands are smeared by 0.1 eV, and their lifetimes, which would smooth peaks and dips, are left out.", "A reflectance is a flat surface's at normal incidence, and the colour is that of its mirror reflection in daylight. They and ε are means over polarisations. The film is free-standing and has that mean ε, and the sunlight is AM1.5G. The sphere is far smaller than the wavelength, and a value for a range is a mean over photon energy. The dip is the lowest clear local minimum from 390 to 750 nm, and its place is only rough.", "The lowest plasmon is taken as the first energy at which ε₁ rises through zero with an ε₂ under 2, or under 5 if that zero is sharp."], "structure": {"cell": {"a": 2.732, "c": 7.405}, "sites": [["Ru", "1a", 0, 0, 0], ["Ir", "2h", 0.5, 0.5, 0.2467], ["Zn", "1b", 0, 0, 0.5]], "relaxed_in": "r²SCAN", "starting_structure": "a calculated one from the Alexandria database"}, "values": {"unscreened_plasma_energy_of_free_electrons_eV": 6.44, "least_unscreened_plasma_energy_over_polarisations_eV": 5.44, "polarisation_of_plasmon_and_onset": "across c", "lowest_plasmon_eV": null, "interband_onset_eV": null, "reflectance_percent": {"450 nm": 68, "550 nm": 64, "633 nm": 67, "650 nm": 68}, "permittivity_at_633_nm": {"ε1": -11, "ε2": 28}, "dip_in_reflectance": {"wavelength_nm": 520, "reflectance_percent": 62}, "interband_ε2": {"0.5 eV": 89, "0.75 eV": 71, "1 eV": 76, "1.25 eV": 64, "1.5 eV": 41, "2 eV": 28, "3 eV": 21, "5 eV": 8.1}, "plasmonic_quality_−ε1/ε2_at_633_nm": 0.38, "colour_CIELAB": {"L*": 84, "a*": 3, "b*": -2, "C*": 4}, "sunlight_absorbed_by_an_opaque_piece_percent": 28, "daylight_through_a_10_nm_film_percent": 14, "width_of_hyperbolic_range_eV": 0.0, "absorption_of_a_small_sphere_in_water_um2_per_um3": {"400 to 700 nm": 9.2, "700 to 1350 nm": 2.4}, "mean_interband_ε2_from_800_to_2500_nm": 66}, "ground_state": {"method": "r²SCAN", "program": "dft", "energy_above_hull_meV_per_atom": 27, "magnetic_order": "none"}, "notes_on_the_results": {"notes": ["The free electrons' plasma energy is 6.44 eV (6.9 across c and 5.4 along c). The plasmon is given for light polarised across c, where the crystal conducts best. That polarisation's ε₁ first rises through zero at 12.67 eV, but with an ε₂ of 2.3 that is too damped to count as a plasmon. With such a loss a zero counts only if its width is under a fifth of its energy, and this one's width is 9.67 eV. That polarisation has no plasmon up to 24 eV.", "For light polarised across c, the ε₂ of the transitions between bands is already over 1 at 0.3 eV, the lowest energy that is looked at, so no onset is given.", "The absorption of a small sphere of it in water has no strong, clear peak between 0.5 and 5 eV, but rises to 64 μm² per μm³ by 5 eV. The sphere's plasmon needs ε₁ near −3.5 and a small ε₂."]}, "run_times": {"this_property": ["r²SCAN single point with independent-particle optics (4 atoms, 968 k-points, 484-point k-mesh for the optics, 66 bands, k·p interpolation between the k-points): 39 s on 4 vCPUs (AMD EPYC)."]}}